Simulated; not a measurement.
{"formula": "ZnPt(NH3)4(C2O4)2·4H2O", "space_group": "Immm", "property": "refractive index and optical absorption", "method": {"name": "r²SCAN with spin–orbit coupling, by independent particles, with the shift that would give HSE06's gap without the coupling, and without excitons, local fields or phonons", "program": "dft", "known_error": "In our tests it missed 15 measured gaps of compounds of Tl, Pb or Bi by 0.4 eV on average, mostly too low, and eight refractive indices were 4% too high."}, "notes": ["Each transition is smeared by 0.1 eV, which limits how well an onset is placed.", "If this gap lies between the filled and the empty d levels of Pt, excitations within that shell can absorb light far below it.", "The onsets rest on HSE06's gap, which is too narrow in such crystals, and leave out excitons, which lower a real edge and so take back much of that error, or reverse it. In our two tests, that gap lay 0.3 and 0.4 eV above the measured edge of absorption.", "The remaining notes are on the crystal's structure and ground state.", "In a crystal of molecules, the gap in r²SCAN+rVV10 was typically 35 to 45% narrower than by G₀W₀ in our tests.", "With spin–orbit coupling a gap in r²SCAN+rVV10 is usually too narrow, so it needn't be nearer the real one than the gap without."], "values": {"refractive_index_at_long_wavelengths": 1.59, "electronic_permittivity": 2.52, "refractive_index_at_589_nm": 1.61, "refractive_index_at_589_nm_by_polarisation": {"along a": 1.53, "along b": 1.58, "along c": 1.7}, "birefringence_at_long_wavelengths": 0.166, "birefringence_at_589_nm": 0.177, "abbe_number": 51, "onset_of_direct_absorption_at_1_per_μm_eV": 4.57, "onset_above_band_gap_eV": 0.18, "onset_of_direct_absorption_at_10_per_μm_eV": 6.54, "direct_absorption_at_589_nm_per_μm": 0, "efficiency_of_an_ideal_solar_cell_0.5_μm_thick_by_direct_absorption_percent": 0.0}, "structure": {"cell": {"a": 7.11, "b": 7.093, "c": 15.03}, "sites": [["N", "8m", 0.2068, 0, 0.4048], ["H", "8l", 0, 0.3895, 0.3129], ["H", "8m", 0.1485, 0, 0.3427], ["H", "8m", 0.3612, 0, 0.0542], ["H", "16o", 0.2074, 0.3843, 0.0917], ["Zn", "2a", 0, 0, 0], ["Pt", "2c", 0.5, 0.5, 0], ["C", "8l", 0, 0.1103, 0.1809], ["O", "4e", 0.2843, 0, 0], ["O", "4j", 0.5, 0, 0.1476], ["O", "8l", 0, 0.1878, 0.2548], ["O", "8l", 0, 0.1913, 0.1057]], "relaxed_in": "r²SCAN+rVV10", "starting_structure": "a calculated one from the Open Quantum Materials Database"}, "ground_state": {"method": "r²SCAN+rVV10", "program": "dft", "energy_above_hull_meV_per_atom": 56, "magnetic_order": "none"}, "notes_on_the_results": {"notes": ["Every transition is moved up by 1.21 eV, which without the coupling would make the least direct gap 4.75 eV, as in HSE06. The coupling narrows r²SCAN's least direct gap by 0.32 eV, to 3.22 eV, which the shift makes 4.43 eV. It narrows r²SCAN's band gap by 0.32 eV, and the same change turns the 4.71 eV in HSE06 into 4.38 eV.", "Some polarisation reaches 1 per μm at 4.53 eV, and at 4.62 eV all of them do, a spread of 0.09 eV. By axis, it is first reached at 4.53 eV along a, 4.62 eV along b and 4.54 eV along c.", "Up to 11 eV, the mean ε₂, smoothed by 0.1 eV, has peaks of 2.9 at 6.8 eV, 3.3 at 9.5 eV and 2.3 at 10.3 eV.", "Without the coupling, by the same functional and shift, absorption would reach 1 per μm at 4.99 eV, which is 0.28 eV above its band gap of 4.71 eV; the spread between polarisations would be 0.14 eV; the index at 589 nm would be 1.60; the Abbe number would be 51.1; a film's efficiency would be 0.0%."]}, "run_times": {"this_property": ["r²SCAN single point (42 atoms, 32 k-points): 13 s on 4 vCPUs (Intel Xeon).", "r²SCAN single point (42 atoms, 120 k-points): 7 s on 16 vCPUs (AMD EPYC).", "r²SCAN single point with band energies, 2 runs (42 atoms, 32 k-points): 6 s (bands at 17 k-points) and 9 s (bands at 32 k-points) on 16 vCPUs (AMD EPYC).", "HSE06 single point with band energies (42 atoms, 16 k-points, bands at 4 k-points): 17 s on 16 vCPUs (AMD EPYC).", "r²SCAN+SOC single point with band energies (42 atoms, 32 k-points, with a search for the band edges over many further k-points): 23 s on 16 vCPUs (AMD EPYC).", "r²SCAN+SOC single point with independent-particle optics (42 atoms, 48 k-points, 1,296-point k-mesh for the optics, 360 bands): 17 min on 16 vCPUs (AMD EPYC).", "r²SCAN single point with independent-particle optics (42 atoms, 48 k-points, 1,296-point k-mesh for the optics, 180 bands): 77 s on 16 vCPUs (AMD EPYC).", "r²SCAN single point with independent-particle optics (42 atoms, 48 k-points, 180 bands, k·p interpolation between the k-points): 94 s on 4 vCPUs (AMD EPYC).", "Together these used 5.3 vCPU-hours."]}}